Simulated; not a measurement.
{"film": "amorphous In–Ga oxide (In:Ga = 1:2)", "defect": "one added H", "method": "Plane-wave PAW DFT in VASP 6.6.1, with the potentials In_d, Ga_d_GW, Zn, O and H, at 450 eV, in a periodic amorphous cell of about 72 metal atoms, made self-consistent at the one k-point (¼, ¼, ¼). Each run begins with a rough one in PBEsol, which in a charged cell gives a BRMIX warning, as it starts from neutral atoms. Every run is a single point at a structure that r²SCAN relaxed in our DFT code, in a cell that a learned potential had quenched. A defect's structure is a minimum from a search about one site. It needn't be the lowest there, nor its charge the stable one. The cell has one defect for about 100 O, and a uniform background cancels any charge. Its O are matched to the perfect film's by the least movement, which also names any vacant site, and a distance from the defect is from the nearest of that site and its H. r²SCAN and LAK are meta-GGAs, and HSE06 is a screened hybrid. A shift is a core electron's binding energy, as XPS sees it, less its element's mean in the perfect cell. An initial-state shift has no hole, and is that of the depth of r²SCAN's 1s level, for the metals too. A shift with the hole comes from the cost in total energy of taking an electron from one atom's O 1s, In 3d, Ga 2p or Zn 2p shell and out of the cell, while the valence electrons relax, without spin, and the atoms and the other core electrons are held. That cost less the 1s level's depth is set against its mean over eight O, or two atoms of that metal, drawn at random from the perfect cell, and the difference is added to the initial-state shift. A defect's cell is aligned with the perfect one on the levels of the half of the atoms that lie furthest from the defect. The atoms described are any hydroxyl's O, the nearest metal to any H on metal and, where electrons are trapped, the nearby metal or pair of metals whose spheres gain most s electrons in r²SCAN. Beside an H, those must also match the metals that hold the electrons in our DFT code. If that leaves no O or no metal, the most changed one is added, which is that within 4 Å whose 1s level the defect moves most, up or down. In, Ga and Zn count as bonded to O within 2.65, 2.35 and 2.5 Å, and to H within 2.45, 2.2 and 2.25, and H to O within 1.3.", "film's_making": "The film is modelled by 8 cubic, periodic and stoichiometric cells of 180 atoms, with no surface and no hydrogen of their own. A learned potential cooled each from a melt, at 10 K/ps from 1,900 to 700 K, at no pressure. r²SCAN relaxed the cells to zero pressure, though a cube keeps a shear stress of about 1 GPa, and aged them: it put a vacancy (neutral, and +2) or a proton at each O, or a hydride beside each metal atom, relaxed, undid that and relaxed again, and kept any form that was over 0.04 eV lower with no O–O or metal–metal bond. A wider search can still find lower ones. A sputtered or ALD film isn't made so, and its structure may differ.", "known_errors": "An initial-state shift can have the wrong sign beside a defect: in our first 450 or so defects, r²SCAN's hole added 0.4 to 1.0 eV at a hydroxyl, and took 0.3 to 1.0 eV from a metal with trapped electrons, 0.2 ± 0.1 from a hydride's metal and 0.1 ± 0.2 from an O beside a vacancy. Beside a charged defect that was alone, with no free carriers, the shifts would be roughly 0.2 eV higher for each positive charge and lower for each negative one, which can be 100% of them, and that isn't added. The few drawn atoms leave the zero of the shifts with a hole unsure by about 0.04 eV, or 8% of a shift of 0.5 eV. In five defects' cells, a cutoff of 600 eV or four k-points moved r²SCAN's shifts by at most 0.01 eV, or 2% of their mean size. Between gases, such shifts were within about 5% of those of PySCF with all electrons, though each metal had only two or three gases. No larger cell was tried, and no second code has repeated a film.", "lab_check": "Against hydroxyls' measured O 1s shifts in eight crystalline hydroxides and oxyhydroxides, r²SCAN's were 14% (0.16 eV) off on average, mostly too small, which passes our bar of 25%. LAK's and HSE06's were 12% off. In amorphous InGaZnO₄, ZnGa₂O₄ and ZnAl₂O₄, seven separations of O 1s from a metal's line, less the same in that metal's own oxide, were 92% (0.23 eV) off in r²SCAN, which misses that bar, though the sources themselves scatter by 0.1 to 0.3 eV. The shifts of metal–metal bonds in GaSe and InSe had the right sign and were 33% too small, but are too few for a test. No shift at a vacancy or a hydride was checked.", "series": "XPS shifts: added H atoms in amorphous In–Ga oxide (In:Ga = 1:2)", "cell": {"name": "cell 7, site 131", "atoms_with_no_defect": "In24 Ga48 O108", "side_Å": 13.11, "film's_density_g/cm³": 5.82}, "charge": "+1", "hydrogen_is": "a hydroxyl", "atoms_within_4_Å_of_the_defect_or_described_below,_by_their_numbers_in_this_cell,_xyz_in_Å": "H 180: 0.00 0.00 0.00; O 134: -0.30 0.46 -0.83; O 131: 0.74 -1.07 1.08; Ga 38: 1.50 1.01 -1.43; O 111: -0.61 1.40 1.97; O 147: -1.87 -1.68 0.01; In 0: -1.67 1.93 0.08; O 107: 2.13 -0.71 -1.32; In 3: -0.79 -1.69 -1.83; Ga 63: -0.95 -1.89 1.61; Ga 43: 1.80 -2.01 -0.07; O 118: 1.94 2.16 -0.08; In 15: 1.25 0.15 2.71; O 141: 0.52 -3.14 -0.80; O 171: -0.68 -0.81 3.20; O 72: -3.10 0.84 1.13; Ga 25: -2.15 0.38 2.76; O 75: 1.00 2.04 -2.86; O 159: -1.29 -0.48 -3.46; O 116: -0.78 3.74 -0.43; Ga 61: 0.97 3.76 0.23", "atoms": [{"line": "O 1s of atom 134", "is": "a hydroxyl's O", "neighbours_(and_how_many_O_each_metal_has)": "Ga at 1.97 Å (4 O), In at 2.21 Å (6 O), In at 2.42 Å (6 O); H at 0.995 Å", "from_the_defect_Å": 1.0, "in_the_perfect_film": "Ga at 1.84 Å (4 O), In at 2.07 Å (5 O), In at 2.16 Å (6 O)", "moved_from_there_Å": 0.35, "initial-state_shift_in_r²SCAN_eV": 0.94, "of_which_the_change_from_the_perfect_film_eV": 1.24, "shift_with_the_hole_eV": {"r²SCAN": 1.26, "LAK": 1.38, "HSE06": 1.26}}, {"line": "Ga 2p of atom 38", "is": "the most changed metal within 4 Å", "neighbours": "O at 1.82, 1.83, 1.84 and 1.97 Å; nearest metal Ga at 3.07 Å", "from_the_defect_Å": 2.31, "in_the_perfect_film": "O at 1.83, 1.84, 1.84 and 1.87 Å; nearest metal Ga at 3.21 Å", "moved_from_there_Å": 0.21, "initial-state_shift_in_r²SCAN_eV": 0.15, "of_which_the_change_from_the_perfect_film_eV": 0.37, "shift_with_the_hole_eV": {"r²SCAN": 0.13, "LAK": 0.17, "HSE06": 0.15}}], "other_atoms_within_4_Å": {"columns": "the atom (and its neighbours), its distance from the defect in Å, its initial-state shift in r²SCAN, and the change in that from the perfect film, in eV", "rows": ["O 131 (InGa2) 1.69 0.27 0.26", "O 111 (In2Ga2) 2.49 -0.17 0.01", "O 147 (In2Ga) 2.51 0.08 0.02", "In 0 (6 O, was 5 O) 2.55 0.09 0.22", "O 107 (InGa2) 2.61 -0.02 0.05", "In 3 (6 O) 2.61 0.19 0.22", "Ga 63 (5 O, was 4 O) 2.66 0.45 0.15", "Ga 43 (4 O) 2.70 0.04 0.16", "O 118 (InGa2) 2.90 0.10 0.06", "In 15 (6 O) 2.98 0.22 0.04", "O 141 (In3Ga) 3.28 -0.06 0.10", "O 171 (In2Ga2) 3.37 0.35 -0.04", "O 72 (In3Ga) 3.40 0.33 0.14", "Ga 25 (5 O) 3.52 0.45 0.26", "O 75 (InGa2) 3.66 0.14 -0.01", "O 159 (InGa2) 3.72 0.20 0.31", "O 116 (In2Ga) 3.84 -0.10 0.00", "Ga 61 (4 O) 3.89 0.20 0.01"]}, "initial-state_shifts_in_r²SCAN_of_the_cell's_107_O_other_than_a_hydroxyl's": {"mean_change_from_the_perfect_film_of_the_11_within_4_Å_eV": 0.08, "greatest_eV": {"here": 1.12, "at_the_same_sites_in_the_perfect_film": 1.1}, "number_over_+0.8_eV": {"here": 2, "at_the_same_sites_in_the_perfect_film": 2}}, "rough_addition_to_the_shifts_beside_the_defect_if_it_were_alone,_with_no_background_or_free_carriers,_as_a_point_charge_in_the_film's_calculated_static_permittivity_eV": 0.2, "mean_seconds_for_one_hole_on_16_vCPUs,_with_the_last_two_starting_from_r²SCAN's_orbitals": {"the start in PBEsol": 248, "r²SCAN": 342, "LAK": 443, "HSE06": 2490}, "run_times": ["r²SCAN ground state, with core levels and field gradients, in VASP, 2 runs (180 to 181 atoms): 566 to 735 s each on 16 vCPUs (AMD EPYC, Intel Xeon).", "single points with a core hole in r²SCAN, then LAK, then HSE06, in VASP, 2 runs (181 atoms): 3,366 to 3,682 s each on 16 vCPUs (Intel Xeon).", "LAK ground state, with core levels and field gradients, in VASP (181 atoms): 744 s on 16 vCPUs (Intel Xeon).", "HSE06 ground state, with core levels and field gradients, in VASP (181 atoms): 2,812 s on 16 vCPUs (Intel Xeon)."]}